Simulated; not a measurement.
{"material": "amorphous Ge₂₅As₁₀Se₆₅", "nominal_atomic_percent": {"As": 10.0, "Ge": 25.0, "Se": 65.0}, "how_its_cells_were_made": "A learned potential (a NEP) cooled 6 melts of about 100 atoms (starting temperature 1200 K) at 0.7 K/ps, under 0.3 GPa, and another, PET-MAD, annealed them. VASP, in r²SCAN+rVV10 without spin, then relaxed each glass's atoms and volume at 0 K. The melts were cooled under a load, which was chosen to bring six trial glasses near their measured densities. So fast a quench leaves more disorder than a real glass has, and the composition may really crystallise or unmix.", "cell": "Number 5 of 6. One cell's values scatter about the glass's.", "atoms_in_the_cell": {"As": 10, "Ge": 25, "Se": 65}, "structure": {"method": "A learned potential's quench, last relaxed in r²SCAN+rVV10 by our DFT code.", "cubic_cell_side_angstrom": 14.529, "positions_angstrom": {"As": [[10.39, 11.84, 2.73], [7.39, 5.26, 5.91], [14.11, 6.13, 11.17], [10.48, 4.71, 4.2], [2.42, 2.51, 4.94], [6.83, 2.72, 5.8], [3.22, 12.9, 2.85], [13.77, 12.02, 5.66], [11.36, 13.32, 9.49], [4.12, 5.04, 7.06]], "Ge": [[0.12, 14.22, 10.9], [10.16, 2.2, 6.22], [8.3, 8.92, 13.27], [3.28, 13.68, 6.25], [12.72, 11.15, 0.69], [7.22, 10.52, 4.38], [14.53, 8.8, 6.72], [11.39, 9.92, 7.25], [3.11, 0.99, 12.34], [0.52, 4.36, 2.33], [12.03, 1.12, 9.01], [2.97, 7.0, 1.22], [7.97, 10.01, 7.32], [5.71, 9.78, 11.87], [4.69, 1.5, 0.97], [9.23, 1.45, 11.11], [6.77, 1.21, 3.63], [7.61, 2.28, 13.6], [4.28, 9.62, 2.24], [11.28, 7.48, 12.28], [12.67, 5.42, 0.65], [1.98, 7.12, 9.17], [2.84, 7.81, 12.16], [3.45, 14.15, 9.73], [9.0, 5.62, 14.43]], "Se": [[11.2, 11.76, 5.84], [7.53, 12.05, 6.2], [10.57, 2.84, 9.75], [9.69, 9.91, 8.93], [10.88, 12.68, 0.5], [13.58, 13.35, 3.59], [14.29, 9.89, 4.66], [13.47, 10.11, 8.41], [8.18, 1.32, 7.2], [2.8, 4.98, 2.46], [7.02, 2.28, 11.29], [0.26, 2.56, 3.85], [6.86, 7.71, 11.79], [2.3, 8.44, 7.27], [4.02, 6.82, 10.34], [4.92, 9.9, 4.49], [5.24, 7.66, 1.24], [12.94, 7.52, 14.0], [10.31, 4.52, 6.67], [14.18, 3.6, 0.26], [1.46, 12.87, 9.45], [8.39, 8.66, 5.41], [3.56, 9.86, 12.96], [2.95, 1.92, 10.16], [9.74, 5.68, 12.21], [11.36, 7.88, 5.91], [6.69, 0.4, 0.28], [3.89, 2.79, 13.67], [13.62, 6.21, 2.71], [4.96, 2.73, 7.27], [8.74, 7.78, 0.82], [8.25, 5.52, 3.71], [4.89, 13.86, 4.39], [10.35, 9.63, 12.37], [2.74, 0.25, 1.4], [11.6, 9.8, 2.32], [13.31, 6.77, 6.68], [5.36, 10.77, 9.72], [4.57, 13.7, 11.8], [1.94, 4.55, 6.18], [12.15, 6.95, 10.12], [10.55, 4.36, 1.18], [8.0, 11.17, 2.28], [14.16, 1.72, 9.77], [4.95, 13.77, 7.97], [2.15, 11.74, 5.86], [12.2, 1.14, 6.63], [0.77, 8.34, 10.94], [12.69, 13.01, 11.48], [13.79, 10.28, 13.4], [0.05, 12.23, 1.81], [10.02, 2.33, 3.85], [0.66, 5.16, 9.2], [9.89, 1.71, 13.39], [5.31, 2.9, 2.76], [9.16, 13.74, 10.29], [2.23, 6.14, 13.67], [7.11, 10.96, 13.41], [5.99, 9.06, 8.25], [5.19, 5.73, 5.04], [6.99, 4.39, 0.03], [4.56, 11.75, 1.19], [1.99, 8.93, 2.12], [1.65, 0.87, 6.52], [1.02, 0.12, 13.05]]}}, "density": {"method": "The volume that VASP's r²SCAN+rVV10 gave after the learned potential's quench.", "known_error": "It was about 4% under the measured density in 32 chalcogenide glasses and films.", "g_per_cm3": 4.17}, "thermal_conductivity": {"method": "Calculated by the harmonic theory of Allen and Feldman, in r²SCAN+rVV10 without spin, by our plane-wave PAW DFT code. That relaxed the cell's atoms again at its volume, to 0.003 eV/Å, and found its force constants by perturbation theory, at 300 eV and Γ. They were interpolated to 4×4×4 wavevectors, with the long-ranged forces of the Born charges. A mode's diffusivity sums its couplings to the others by the heat flux, and we gave that sum's delta function a Gaussian's standard deviation of 0.4 meV, which is four spacings of the lower half of the modes. The modes have Bose–Einstein statistics, and the structure is frozen at every temperature. Anharmonicity, the long free paths of sound waves, any electrons' heat and a film's interfaces are left out.", "known_error": "It usually reads low, and it failed its check on changes. For about 35 chalcogenide glasses and films at room temperature, it gave a median of about 0.75 of the measured value, and 0.6 to 1.15 for eight in ten. Most bulk selenides read about 0.7, as did Ge₂Sb₂Te₅, the best-measured film, while one laboratory's films and two Te-rich glasses mostly read high. It followed the changes among bulk Ge–Ga–Se glasses, but among like tellurides it did worse than assuming none. Other temperatures are unchecked, and many such glasses soften or crystallise below 600 K.", "at_300_k_w_per_m_k": 0.14, "along_x_y_and_z_at_300_k_w_per_m_k": [0.175, 0.0868, 0.158], "by_temperature_w_per_m_k": {"100 K": 0.123, "150 K": 0.132, "200 K": 0.137, "250 K": 0.139, "300 K": 0.14, "400 K": 0.141, "500 K": 0.142, "600 K": 0.142}}, "dielectric_response": {"method": "Perturbation theory in r²SCAN+rVV10 by our DFT code, on one shifted k-point, with the ions' part from the harmonic modes at Γ. One soft mode can dominate that part in a cell.", "known_error": "These weren't checked against measurements, and defect levels in a quenched cell's gap can inflate them. In 99 chalcogenide cells the electronic constant was a median 6% above that of a method in VASP, and the static one 9%.", "electronic_dielectric_constant": 6.44, "static_dielectric_constant": 11.9, "mean_born_charges_e": {"As": 1.63, "Ge": 2.37, "Se": -1.16}}, "run_times": ["r²SCAN+rVV10 relaxation, perturbation theory with a field and Allen–Feldman sums in our DFT code (100 atoms): 1,178 s on 16 vCPUs (AMD EPYC)."]}